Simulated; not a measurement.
{"subject": "A step of wet etching: the Si–Si bond of SiH(SiH₃)₂–SiH₃, attacked in water by NH₃, with 3 further water molecules", "context": "The cluster is a free molecule that stands for one site of silicon, with no lattice to hold it. The etchant is met in ammonia and the SC-1 clean. Clusters and etchants are crossed systematically, so this needn't be a workable etch, and one step's rate isn't a film's etch rate.", "cluster_smiles": "[SiH3][SiH:1]([SiH3])[SiH3:2]", "etchant_smiles": "[NH3:3]", "numbered_atoms": "1 is the centre, 2 leaves it, and 3 or an atom like it attacks. Protons on N, O, S and halogens are free to move, so the names are of the starting forms.", "total_charge": 0, "method": {"search": "A learned potential (OrbMol-v2), with a correction for the solvent that we fitted to DFT, searched at random for the complexes, intermediates and saddles, with protons passing directly or by way of the other molecules. It kept only paths on which the named etchant breaks the named bond, though a water may bind the centre too, and which leave the cluster's other bonds whole. So an attack by another of the molecules, on another bond or on a capping group may be faster. Most of that search ran on a quicker network that we taught to copy the potential, which then refined the lowest. All structures are closed shells, so no path by way of radicals, or of the solid's own electrons and holes, was searched.", "structures_and_vibrations": "B3LYP-D4 in PySCF, in a C-PCM continuum of water with SMD's radii (but at least 2 Å for metals), then converged the lowest candidates, followed each saddle downhill to both its ends by relaxations in short steps, and gave the vibrations, by differences of its forces. Its basis is def2-SVP on H to F, and def2-TZVP on heavier atoms without the main groups' f functions, with diffuse functions on N, chalcogens and halogens. Every structure, vibration and energy here is from DFT or beyond. ", "energies": "Final energies are single points by PySCF, in the def2-TZVPD basis with density fitting, in SMD's continuum of water at 25 °C, with SMD18's radii for Br and I and at least 2 Å for each metal. Elements past Kr have def2's scalar-relativistic core potentials, and there is no other relativity, no spin–orbit coupling and no counterpoise correction. The second continuum is C-PCM, with 1.2 times the van der Waals radii (1.32 Å for H, and at least 2.4 Å for metals) and no surface tensions. The values in a vacuum are on the same structures. There most ions with two or more negative charges don't bind their last electrons, which only the basis holds in. CCSD(T) is a composite estimate of its basis limit in a vacuum, with ωB97M-V's solvation energy added: Hartree–Fock in quadruple zeta, MP2's correlation extrapolated from triple and quadruple zeta (both by PySCF), and Psi4's DLPNO-CCSD(T) less its local MP2 in triple zeta, with its normal cut-offs, but for a tight one on pairs and looser ones on triples. The bases are jun-cc-pV(n+d)Z for H, B to F and Al to Cl, cc-pwCVnZ for the d block, and aug-cc-pwCVnZ less its highest diffuse shell for the heavier p block, with core potentials from Cu on. The d block's outer cores and the heavier p block's d shells are correlated, and other cores are frozen. On 14 small reactions of ours, the local approximation was 0.014 eV (0.6% of their mean size) from canonical CCSD(T) on average, and at most 0.04 eV (3%), and bound every complex a little too weakly.", "charges_and_bond_orders": "Charges, Wiberg's bond orders (both in intrinsic atomic orbitals) and frontier levels are ωB97M-V's in SMD. Atoms are numbered by their lines in that point's own structure, and angles are in degrees.", "free_energies": "A free energy adds to each method's energy the zero-point and thermal terms of a rigid rotor and harmonic oscillator, with Grimme's free-rotor entropy for soft modes, at 1 mol/L. Each state is the lowest arrangement that was found for it, with no symmetry number or entropy of conformers, so values are for one bond. Changes of conformer and of hydrogen bonds, the moves of protons away from an intermediate's centre or within the reactants' and products' complexes, and a metal's uptake of water are all taken to be fast.", "barriers_and_rates": "The barrier is the largest rise in free energy along the path, from the separate reactants, their complex, or any intermediate that is reached before that rise's top. B3LYP-D4, with estimated thermal terms, judges which minima off the path are so reached. But where such a minimum seemed deep enough to raise the barrier, and its way in lay within about 30 kJ/mol of that top, ωB97M-V at 25 °C settles it for all methods. Every method's barrier is along the path that is lowest by ωB97M-V, which needn't be its own lowest. Rates are Eyring's, with no tunnelling or recrossing. The continuum is that of pure water at 25 °C at every temperature, which is a rough stand-in for a hot or concentrated bath, and its own entropy is counted in the energy. Bringing molecules together costs a gas's entropy here, so a barrier from the separate reactants probably grows too fast with temperature, by roughly 15 kJ/mol in 100 K, and these rates give no reliable activation energy."}, "known_errors": "These calculations missed their check against measurements, in every method. On 31 measured rates of molecules in water, ωB97M-V's barriers are 13 kJ/mol (17%) off on average, which is over a hundredfold in rate. It orders 49 of 53 clearly different pairs of molecules' rates rightly, but its differences are about as far off as the measured ones are large. Against 19 etch rates of Si, Ge and their compounds, each taken as one site's barrier, it's 27 kJ/mol (30%) off, and orders only 16 of 21 clear pairs rightly, so it doesn't predict selectivities. Its 22 activation energies are 30 kJ/mol (51%) too low on average. No molecule tested an oxidation, fluoride's attack on Si, or any bond of Si or Ge but Si–O, and nothing tested HfO₂, ZrO₂, a low-k film or any III–V compound but AlN. For Si–Si and Si–H bonds, ωB97M-V's barriers are 4 kJ/mol (5%) off on average against five etch rates of silicon, in baths with no oxidant. In our own tests, three new searches in place of the one, with an earlier and less thorough way of following them up, moved 102 barriers by 4 kJ/mol (6%) on average, 13 of them by over 10, and by at most 26. Converging and vibrating the structures again in a triple-zeta basis on every atom moved 21 smaller cases' barriers by 1.2 kJ/mol (1.4%) on average, and by at most 4. The forces leave out the grid's response. Adding it, on a finer grid, moved 34 structures' free energies by 0.3 kJ/mol on average (0.4% of a typical barrier), and by at most 3.", "separate_reactants": {"about": "The zero of every level is the cluster alone at 1 mol/L, and the etchant together with its waters at 1 mol/L, each in the continuum.", "cluster": {"centre": "Si2", "centre's_charge": -0.0, "centre's_neighbours": [{"atoms": "Si2–Si4", "group": "SiH₃, which leaves", "length_ang": 2.346, "bond_order": 1.0, "charge": 0.41}, {"atoms": "Si2–Si1", "group": "SiH₃", "length_ang": 2.346, "bond_order": 1.0, "charge": 0.41, "angle_from_the_leaving_atom": 110}, {"atoms": "Si2–Si3", "group": "SiH₃", "length_ang": 2.346, "bond_order": 1.0, "charge": 0.41, "angle_from_the_leaving_atom": 110}, {"atoms": "Si2–H8", "group": "H", "length_ang": 1.491, "bond_order": 0.96, "charge": -0.09, "angle_from_the_leaving_atom": 109}], "highest_filled_eV": -9.767, "lowest_empty_eV": 1.078}, "etchant_with_its_waters": {"molecules": "NH₃ + 3 H₂O", "highest_filled_eV": -10.594, "imaginary_modes_counted_as_real_per_cm": ["14i"]}}, "mechanism": "direct: no adduct of the new group was found to lie on the path", "lowest_path_found": [{"point": "the reactants' complex", "molecules": "Si₄H₁₀ + NH₃ + 3 H₂O", "free_energy_at_25_C_kJ_per_mol": {"ωB97M-V": 30.2, "PBE0-D3(BJ)": 29.4, "r²SCAN-D4": 30.3, "LC-ωPBE-D3(BJ)": 28.6, "CCSD(T)": 32.6, "ωB97M-V in C-PCM": 37.5}, "energy_without_thermal_terms_by_ωB97M-V_kJ_per_mol": -22.0, "centre": "Si2", "centre's_charge": -0.0, "centre's_neighbours": [{"atoms": "Si2–Si4", "group": "SiH₃, which leaves", "length_ang": 2.347, "bond_order": 1.0, "charge": 0.4}, {"atoms": "Si2–Si1", "group": "SiH₃", "length_ang": 2.346, "bond_order": 1.0, "charge": 0.41, "angle_from_the_leaving_atom": 110}, {"atoms": "Si2–Si3", "group": "SiH₃", "length_ang": 2.346, "bond_order": 1.0, "charge": 0.42, "angle_from_the_leaving_atom": 109}, {"atoms": "Si2–H12", "group": "H", "length_ang": 1.487, "bond_order": 0.96, "charge": -0.1, "angle_from_the_leaving_atom": 110}]}, {"point": "saddle 1", "what": "Between the two ends of its descents, Si2–N5 forms, Si2–Si4 breaks and H21 moves from N5 to Si4.", "unstable_mode_per_cm": "1211i", "that_mode_mostly_changes": ["N5–H21", "Si4–H21"], "free_energy_at_25_C_kJ_per_mol": {"ωB97M-V": 150.5, "PBE0-D3(BJ)": 147.6, "r²SCAN-D4": 146.8, "LC-ωPBE-D3(BJ)": 160.7, "CCSD(T)": 158.2, "ωB97M-V in C-PCM": 152.7}, "energy_without_thermal_terms_by_ωB97M-V_kJ_per_mol": 114.4, "centre": "Si2", "centre's_charge": 0.54, "centre's_neighbours": [{"atoms": "Si2–Si4", "group": "SiH₃, which leaves", "length_ang": 4.085, "bond_order": 0, "charge": -0.06}, {"atoms": "Si2–Si1", "group": "SiH₃", "length_ang": 2.353, "bond_order": 0.98, "charge": 0.38, "angle_from_the_leaving_atom": 70}, {"atoms": "Si2–Si3", "group": "SiH₃", "length_ang": 2.346, "bond_order": 0.99, "charge": 0.39, "angle_from_the_leaving_atom": 94}, {"atoms": "Si2–N5", "group": "NH₃", "length_ang": 1.79, "bond_order": 0.74, "charge": -0.86, "hydrogen_bonds_accepted": 0, "angle_from_the_leaving_atom": 48}, {"atoms": "Si2–H12", "group": "H", "length_ang": 1.486, "bond_order": 0.94, "charge": -0.11, "angle_from_the_leaving_atom": 152}], "other_changing_bonds": [{"atoms": "Si4–H21", "length_ang": 1.918, "bond_order": 0.48}, {"atoms": "N5–H21", "length_ang": 1.273, "bond_order": 0.45}]}, {"point": "the products' complex", "molecules": "Si₃H₉N + SiH₄ + 3 H₂O", "free_energy_at_25_C_kJ_per_mol": {"ωB97M-V": 12.3, "PBE0-D3(BJ)": 29.5, "r²SCAN-D4": 25.5, "LC-ωPBE-D3(BJ)": 21.8, "CCSD(T)": 21.1, "ωB97M-V in C-PCM": 18.0}, "energy_without_thermal_terms_by_ωB97M-V_kJ_per_mol": -36.6, "centre": "Si2", "centre's_charge": 0.58, "centre's_neighbours": [{"atoms": "Si2–Si4", "group": "SiH₄, which leaves", "length_ang": 4.877, "bond_order": 0, "charge": 0.57}, {"atoms": "Si2–Si1", "group": "SiH₃", "length_ang": 2.35, "bond_order": 0.98, "charge": 0.36}, {"atoms": "Si2–Si3", "group": "SiH₃", "length_ang": 2.349, "bond_order": 0.98, "charge": 0.37}, {"atoms": "Si2–N5", "group": "NH₂", "length_ang": 1.75, "bond_order": 0.84, "charge": -0.99, "hydrogen_bonds_accepted": 1}, {"atoms": "Si2–H12", "group": "H", "length_ang": 1.497, "bond_order": 0.9, "charge": -0.15}]}], "barrier": {"at_25_C_kJ_per_mol": {"ωB97M-V": 150.5, "PBE0-D3(BJ)": 147.6, "r²SCAN-D4": 146.8, "LC-ωPBE-D3(BJ)": 160.7, "CCSD(T)": 158.2, "ωB97M-V in C-PCM": 152.7}, "range_over_the_methods_kJ_per_mol": 13.9, "that_range_as_percent_of_ωB97M-V's_barrier": 9, "by_ωB97M-V_it_runs": "from the separate reactants to saddle 1", "its_parts_by_ωB97M-V_kJ_per_mol": {"energy_in_a_vacuum": 139.3, "the_continuum": -24.9, "zero_point_energy": -11.5, "thermal_enthalpy": 2.6, "minus_T_times_entropy": 44.8}, "the_same_rise_by_the_structures'_B3LYP-D4_kJ_per_mol": 148.3}, "rates": [{"celsius": 25, "barrier_by_ωB97M-V_kJ_per_mol": 150.5, "log10_of_the_rate_per_second_with_1_mol_per_L_of_etchant": {"ωB97M-V": -13.6, "PBE0-D3(BJ)": -13.1, "r²SCAN-D4": -12.9, "LC-ωPBE-D3(BJ)": -15.4, "CCSD(T)": -14.9, "ωB97M-V in C-PCM": -14.0}, "log10_of_the_dilute_rate_constant_from_the_separate_reactants_by_ωB97M-V_L_per_mol_s": -13.6}, {"celsius": 80, "barrier_by_ωB97M-V_kJ_per_mol": 159.1, "log10_of_the_rate_per_second_with_1_mol_per_L_of_etchant": {"ωB97M-V": -10.7, "PBE0-D3(BJ)": -10.3, "r²SCAN-D4": -10.1, "LC-ωPBE-D3(BJ)": -12.2, "CCSD(T)": -11.8, "ωB97M-V in C-PCM": -11.0}}], "another_path": {"mechanism": "direct: no adduct of the new group was found to lie on the path", "points": ["the reactants' complex", {"point": "held point 1", "what": "No lower saddle was found for this part, in which Si2–N5 forms and Si2–Si4 breaks. In its place this is the structure relaxed with Si2–Si4 held apart, from which DFT falls to the bonded side when it's let go.", "force_left_on_that_bond_eV_per_ang": 0.05, "free_energy_at_25_C_kJ_per_mol": {"ωB97M-V": 143.3, "PBE0-D3(BJ)": 146.7, "r²SCAN-D4": 152.3, "LC-ωPBE-D3(BJ)": 156.9, "CCSD(T)": 154.9, "ωB97M-V in C-PCM": 148.4}, "energy_without_thermal_terms_by_ωB97M-V_kJ_per_mol": 88.4, "note": "By ωB97M-V, with the thermal terms, it lies under a neighbouring minimum, and so is no barrier from that side.", "centre": "Si2", "centre's_charge": 0.51, "centre's_neighbours": [{"atoms": "Si2–Si4", "group": "SiH₃, which leaves", "length_ang": 3.818, "bond_order": 0.05, "charge": -0.29}, {"atoms": "Si2–Si1", "group": "SiH₃", "length_ang": 2.35, "bond_order": 0.99, "charge": 0.41, "angle_from_the_leaving_atom": 77}, {"atoms": "Si2–Si3", "group": "SiH₃", "length_ang": 2.348, "bond_order": 0.99, "charge": 0.39, "angle_from_the_leaving_atom": 71}, {"atoms": "Si2–N5", "group": "NH₃", "length_ang": 1.844, "bond_order": 0.67, "charge": -0.77, "hydrogen_bonds_accepted": 0, "angle_from_the_leaving_atom": 64}, {"atoms": "Si2–H12", "group": "H", "length_ang": 1.485, "bond_order": 0.94, "charge": -0.11, "angle_from_the_leaving_atom": 166}]}, {"point": "intermediate 1", "what": "an intermediate with the bond broken and a new group on the centre", "molecules": "Si₃H₁₀N⁺ + SiH₃⁻ + 3 H₂O", "free_energy_at_25_C_kJ_per_mol": {"ωB97M-V": 145.8, "PBE0-D3(BJ)": 149.4, "r²SCAN-D4": 153.9, "LC-ωPBE-D3(BJ)": 159.7, "CCSD(T)": 161.7, "ωB97M-V in C-PCM": 150.3}, "energy_without_thermal_terms_by_ωB97M-V_kJ_per_mol": 83.3, "centre": "Si2", "centre's_charge": 0.52, "centre's_neighbours": [{"atoms": "Si2–Si4", "group": "SiH₃, which leaves", "length_ang": 4.269, "bond_order": 0, "charge": -0.28}, {"atoms": "Si2–Si1", "group": "SiH₃", "length_ang": 2.351, "bond_order": 0.99, "charge": 0.41, "angle_from_the_leaving_atom": 66}, {"atoms": "Si2–Si3", "group": "SiH₃", "length_ang": 2.35, "bond_order": 0.99, "charge": 0.41, "angle_from_the_leaving_atom": 66}, {"atoms": "Si2–N5", "group": "NH₃", "length_ang": 1.848, "bond_order": 0.68, "charge": -0.77, "hydrogen_bonds_accepted": 0, "angle_from_the_leaving_atom": 91}, {"atoms": "Si2–H12", "group": "H", "length_ang": 1.485, "bond_order": 0.95, "charge": -0.1, "angle_from_the_leaving_atom": 167}]}, {"point": "saddle 2", "what": "Between the two ends of its descents, H22 moves from N5 to O7 and H25 moves from O7 to Si4.", "unstable_mode_per_cm": "1222i", "that_mode_mostly_changes": ["O7–H25", "Si4–H25"], "free_energy_at_25_C_kJ_per_mol": {"ωB97M-V": 159.0, "PBE0-D3(BJ)": 155.4, "r²SCAN-D4": 151.2, "LC-ωPBE-D3(BJ)": 165.6, "CCSD(T)": 174.8, "ωB97M-V in C-PCM": 160.7}, "energy_without_thermal_terms_by_ωB97M-V_kJ_per_mol": 109.4, "centre": "Si2", "centre's_charge": 0.52, "centre's_neighbours": [{"atoms": "Si2–Si4", "group": "SiH₃, which leaves", "length_ang": 4.28, "bond_order": 0, "charge": 0.01}, {"atoms": "Si2–Si1", "group": "SiH₃", "length_ang": 2.352, "bond_order": 0.99, "charge": 0.4, "angle_from_the_leaving_atom": 66}, {"atoms": "Si2–Si3", "group": "SiH₃", "length_ang": 2.351, "bond_order": 0.99, "charge": 0.41, "angle_from_the_leaving_atom": 66}, {"atoms": "Si2–N5", "group": "NH₃", "length_ang": 1.837, "bond_order": 0.69, "charge": -0.79, "hydrogen_bonds_accepted": 0, "angle_from_the_leaving_atom": 89}, {"atoms": "Si2–H12", "group": "H", "length_ang": 1.485, "bond_order": 0.95, "charge": -0.1, "angle_from_the_leaving_atom": 167}], "other_changing_bonds": [{"atoms": "Si4–H25", "length_ang": 1.822, "bond_order": 0.59}, {"atoms": "N5–H22", "length_ang": 1.077, "bond_order": 0.7}, {"atoms": "O7–H25", "length_ang": 1.274, "bond_order": 0.36}]}, "the products' complex"], "barrier_at_25_C_kJ_per_mol": {"ωB97M-V": 159.0, "PBE0-D3(BJ)": 155.4, "r²SCAN-D4": 153.9, "LC-ωPBE-D3(BJ)": 165.6, "CCSD(T)": 174.8, "ωB97M-V in C-PCM": 160.7}}, "net_reaction": {"about": "That bond's reaction with the neutral reagent, between separate molecules in the continuum with no explicit water, each at 1 mol/L but for water, which is pure. Against eight measured equilibria, ωB97M-V's net reactions are 28 kJ/mol (109%) too favourable for the four in which HF replaces a borate's OH, and 6 (47%) off on average for the rest.", "smiles": "N + [SiH3][SiH]([SiH3])[SiH3] >> N[SiH]([SiH3])[SiH3] + [SiH4]", "free_energy_at_25_C_kJ_per_mol": {"ωB97M-V": -24.6, "PBE0-D3(BJ)": -5.9, "r²SCAN-D4": -13.9, "LC-ωPBE-D3(BJ)": -13.6, "CCSD(T)": -18.1, "ωB97M-V in C-PCM": -23.6}, "energy_without_thermal_terms_by_ωB97M-V_kJ_per_mol": -16.1}, "other_saddles_or_held_points": {"about": "These are the structures' own B3LYP-D4 energies, with no thermal terms, above the reactants' complex. None is on the paths above.", "list": [{"between": ["the reactants' complex", "an adduct"], "is_a_saddle": true, "energy_kJ_per_mol": 44.5, "changing_bonds_ang": ["Si–O 2.21", "N–H 1.09", "O–H 1.54"]}, {"between": ["an adduct", "a side reaction's product"], "is_a_saddle": true, "energy_kJ_per_mol": 67.6, "changing_bonds_ang": ["Si–Si 2.98"]}, {"between": ["intermediate 1", "an intermediate with the bond broken and a new group on the centre"], "is_a_saddle": false, "energy_kJ_per_mol": 124.9, "changing_bonds_ang": ["Si–O 3.37"]}, {"between": ["an intermediate with the bond broken and a new group on the centre", "a side reaction's product"], "is_a_saddle": true, "energy_kJ_per_mol": 124.9, "changing_bonds_ang": ["Si–N 2.24", "Si–H 2.00", "O–H 1.12", "O–H 1.20", "O–H 1.22"]}, {"between": ["the reactants' complex", "an intermediate with the bond broken and a new group on the centre"], "is_a_saddle": true, "energy_kJ_per_mol": 128.3, "changing_bonds_ang": ["Si–Si 3.09", "Si–N 1.91", "Si–O 3.21"]}]}, "starts_in_the_search": 8824, "series": ["Si–SiH₃, with H or SiH₃ on the centre, in which what changes is the number of SiH₃ groups on the centre", "SiH–SiH₃, with SiH₃ or GeH₃ on the centre, in which what changes is the number of GeH₃ groups on the centre", "MH with three M′H₃ groups, one of which leaves, in which what changes is the elements M and M′", "SiH–SiH₃, with SiH₃ or OSiH₃ on the centre, in which what changes is the number of OSiH₃ groups on the centre", "SiH(SiH₃)₂–SiH₃ with each etchant"], "structures_ang": {"the separate cluster": ["Si -0.854 -2.035 -0.219", "Si -0.554 0.232 0.304", "Si -0.176 1.452 -1.663", "Si 1.281 0.477 1.745", "H 0.366 -2.557 -0.890", "H -1.093 -2.835 1.012", "H -2.010 -2.222 -1.136", "H -1.780 0.748 0.977", "H 1.048 0.942 -2.337", "H 0.017 2.896 -1.365", "H -1.322 1.314 -2.602", "H 1.491 1.907 2.096", "H 1.077 -0.292 3.001", "H 2.510 -0.028 1.078"], "the reactants' complex": ["Si -2.357 -1.362 -0.345", "Si -1.230 0.592 0.298", "Si -2.684 2.426 0.130", "Si -0.502 0.383 2.519", "N 2.832 0.256 0.763", "O 0.796 -1.582 -2.417", "O 1.660 -2.121 0.097", "O 2.008 0.885 -2.764", "H -2.727 -1.320 -1.784", "H -1.526 -2.569 -0.099", "H -3.605 -1.486 0.455", "H -0.059 0.820 -0.591", "H -3.865 2.211 1.009", "H -2.008 3.681 0.553", "H -3.165 2.600 -1.267", "H 0.396 1.508 2.892", "H -1.677 0.397 3.430", "H 0.232 -0.894 2.723", "H 0.946 -2.297 0.728", "H 2.310 1.054 0.391", "H 2.956 0.425 1.764", "H 1.572 0.006 -2.652", "H 1.168 -2.264 -2.996", "H 2.068 -1.244 0.389", "H 1.080 -1.837 -1.500", "H 1.618 1.434 -2.067", "H 3.764 0.296 0.343"], "saddle 1": ["Si -2.037 -2.543 -0.695", "Si -0.123 -1.836 0.476", "Si 1.834 -2.767 -0.423", "Si -0.752 0.625 -2.723", "N -0.015 -0.057 0.303", "O 2.451 1.388 1.051", "O 0.715 3.248 2.233", "O -1.644 1.738 1.993", "H -2.385 -3.917 -0.243", "H -3.187 -1.643 -0.417", "H -1.795 -2.578 -2.159", "H -0.261 -2.183 1.915", "H 1.764 -4.248 -0.324", "H 3.037 -2.288 0.308", "H 1.958 -2.383 -1.853", "H -2.205 0.492 -3.132", "H -0.093 -0.219 -3.795", "H -0.450 2.014 -3.251", "H -0.702 0.472 0.871", "H 0.914 0.353 0.510", "H -0.287 0.250 -0.901", "H 2.889 1.811 0.297", "H 1.914 2.101 1.464", "H 0.686 4.097 1.763", "H 0.942 3.481 3.148", "H -2.295 2.251 1.491", "H -0.874 2.340 2.096"], "the products' complex": ["Si -0.771 -0.377 -1.738", "Si -1.862 -0.059 0.319", "Si -1.818 2.172 1.050", "Si 1.554 2.994 -1.354", "N -1.054 -1.035 1.527", "O -0.350 -3.776 0.316", "O 1.679 -0.456 1.521", "O 2.098 -2.576 -0.163", "H -1.405 0.480 -2.774", "H -0.881 -1.795 -2.175", "H 0.671 -0.030 -1.657", "H -3.297 -0.425 0.106", "H -2.424 3.066 0.029", "H -2.597 2.311 2.312", "H -0.428 2.626 1.317", "H 2.278 2.582 -2.581", "H 1.847 4.419 -1.058", "H 0.096 2.826 -1.562", "H 1.796 0.404 1.086", "H -0.945 -2.029 1.291", "H -1.413 -0.958 2.481", "H 0.690 -0.587 1.570", "H -0.176 -4.526 0.903", "H 2.017 -1.762 0.397", "H 1.994 2.156 -0.214", "H 2.161 -2.249 -1.073", "H 0.540 -3.395 0.123"], "held point 1": ["Si 0.245 -3.017 1.872", "Si 0.093 -0.686 1.612", "Si 1.892 0.242 0.423", "Si -0.002 -1.975 -1.980", "N -1.460 -0.347 0.679", "O -1.571 2.302 -0.170", "O 0.422 3.348 1.472", "O -0.555 1.667 -2.686", "H -1.047 -3.653 1.510", "H 0.544 -3.335 3.296", "H 1.332 -3.564 1.027", "H -0.151 0.010 2.901", "H 2.674 -0.838 -0.226", "H 1.425 1.207 -0.599", "H 2.783 0.954 1.380", "H -0.865 -2.808 -2.923", "H 1.264 -2.815 -2.074", "H 0.415 -0.923 -3.017", "H -2.314 -0.667 1.153", "H -1.579 0.670 0.421", "H -1.349 -0.881 -0.223", "H -1.200 2.140 -1.068", "H -0.847 2.723 0.347", "H 1.209 3.661 0.999", "H 0.118 4.121 1.974", "H -1.217 1.729 -3.392", "H -0.260 0.735 -2.709"], "intermediate 1": ["Si -0.971 -0.397 -1.947", "Si -1.805 0.080 0.199", "Si -1.936 2.318 0.904", "Si 1.527 2.479 -0.966", "N -0.749 -0.830 1.412", "O -0.269 -3.389 0.368", "O 1.928 -0.028 1.102", "O 2.195 -2.399 -0.280", "H -1.564 0.572 -2.900", "H -1.409 -1.768 -2.322", "H 0.507 -0.329 -1.988", "H -3.130 -0.571 0.365", "H -2.487 3.138 -0.202", "H -2.871 2.380 2.060", "H -0.611 2.827 1.326", "H 2.152 2.512 -2.362", "H 1.619 3.978 -0.682", "H 0.070 2.476 -1.429", "H 2.528 0.202 1.828", "H -0.668 -1.846 1.155", "H -1.108 -0.780 2.373", "H 0.237 -0.469 1.425", "H -0.155 -4.121 0.992", "H 2.171 -1.529 0.189", "H 1.899 0.793 0.498", "H 2.251 -2.173 -1.221", "H 0.649 -3.126 0.102"], "saddle 2": ["Si -1.064 -0.425 -1.926", "Si -1.839 0.045 0.244", "Si -1.928 2.296 0.918", "Si 1.538 2.379 -0.966", "N -0.744 -0.846 1.419", "O -0.206 -3.386 0.289", "O 1.766 0.020 1.022", "O 2.248 -2.303 -0.194", "H -1.650 0.573 -2.855", "H -1.531 -1.781 -2.317", "H 0.414 -0.377 -1.994", "H -3.170 -0.584 0.439", "H -2.484 3.107 -0.192", "H -2.829 2.401 2.096", "H -0.583 2.793 1.292", "H 2.351 2.303 -2.241", "H 1.839 3.786 -0.498", "H 0.141 2.550 -1.524", "H 2.335 0.299 1.756", "H -0.660 -1.858 1.164", "H -1.064 -0.793 2.393", "H 0.261 -0.462 1.377", "H -0.096 -4.153 0.871", "H 2.134 -1.412 0.252", "H 1.716 1.014 0.227", "H 2.390 -2.101 -1.131", "H 0.715 -3.084 0.076"]}, "run_times": ["search by a learned potential (OrbMol-v2) plus a model of solvation (27 atoms): 1,049 s on 32 vCPUs (Intel Xeon).", "convergence of saddles, with the descents to their ends, by B3LYP-D4 in C-PCM water, in PySCF, 11 runs (27 atoms): 356 to 1,282 s each on 8 vCPUs (AMD EPYC, Intel Xeon).", "relaxation of the lowest candidates by B3LYP-D4 in C-PCM water, in PySCF, 5 runs (27 atoms): 29 to 505 s each on 8 vCPUs (Intel Xeon).", "vibrations by B3LYP-D4 in C-PCM water, in PySCF, 7 runs (14 to 27 atoms): 98 to 1,228 s each on 16 vCPUs (AMD EPYC, Intel Xeon).", "def2-TZVPD single points in PySCF, in four functionals in SMD water, and in ωB97M-V also in C-PCM and a vacuum, 15 runs (4 to 27 atoms): 14 to 685 s each on 4 vCPUs (AMD EPYC, Intel Xeon).", "search by a learned potential (OrbMol-v2) plus a model of solvation, 3 runs (13 to 14 atoms): 23 to 248 s each on 16 vCPUs (AMD EPYC).", "relaxation of the lowest candidates by B3LYP-D4 in C-PCM water, in PySCF, 5 runs (4 to 14 atoms): 15 to 99 s each on 4 vCPUs (AMD EPYC, Intel Xeon).", "vibrations by B3LYP-D4 in C-PCM water, in PySCF, 4 runs (4 to 13 atoms): 12 to 251 s each on 4 vCPUs (AMD EPYC).", "search by a learned potential (OrbMol-v2) plus a model of solvation, 2 runs (4 to 5 atoms): 14 to 16 s each on 4 vCPUs (AMD EPYC)."]}